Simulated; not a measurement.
{"formula": "Ca3Ga2N4", "space_group": "C2/c", "property": "point defect", "of": {"defect": "O on N's site", "site": ["N", "8f", 0.158, 0.0812, 0.568]}, "method": {"name": "r²SCAN supercell at one k-point, searched from several starting structures in PBEsol, corrected for its size, and set against HSE06's band edges", "program": "VASP 6.6.1, with our DFT code for the band edges and the permittivity, and pydefect 0.10.1 for the correction", "known_error": "Twenty donors' levels were 0.15 eV from measured ones on average, but the seven deeper than 0.1 eV were 0.4 off and the worst 1.4; formation energies were 0.5 eV off for Schottky and Frenkel pairs, nearly all in halides, and a like calculation of neutral oxygen vacancies was 0.8 eV off."}, "notes": ["The remaining notes are on the crystal's structure and ground state.", "The gap in r²SCAN is typically 20 to 30% too narrow, by our tests."], "caution": "Some of these results are doubtful; see the notes after them.", "values": {"host_band_gap_eV": 3.18, "stable_charges": null, "transition_levels": [{"charges": "+1/0", "above_valence_band_eV": null, "below_conduction_band_eV": null}], "formation_energy_with_fermi_level_at_valence_band_top_eV": {"+1": -0.32, "0": null}, "formation_energy_with_fermi_level_in_mid_gap_eV": 1.27, "growth_for_these_energies": {"favours_the_defect": "most", "chemical_potentials_from_elements_at_0_K_eV": {"O": -5.28, "N": -1.03}, "in_equilibrium_with": ["N₂ gas at 1000 K and 1 bar", "solid CaO from the Materials Project", "solid CaGaN from the Materials Project"]}, "unpaired_electrons": {"+1": 0, "0": 1}}, "structure": {"cell": {"a": 10.628, "b": 8.321, "c": 5.553, "beta": 91.19}, "sites": [["Ca", "4e", 0, 0.1016, 0.25], ["Ca", "8f", 0.1163, 0.3647, 0.5449], ["Ga", "8f", 0.203, 0.1192, 0.9054], ["N", "8f", 0.1178, 0.325, 0.0185], ["N", "8f", 0.158, 0.0812, 0.568]], "relaxed_in": "r²SCAN", "starting_structure": "a measured one from the Crystallography Open Database"}, "ground_state": {"method": "r²SCAN", "program": "our DFT code", "energy_above_hull_meV_per_atom": 0, "magnetic_order": "none"}, "notes_on_the_results": {"notes": ["Charges from +1 to −3 were calculated, in a supercell of 72 atoms whose images lie 10.0 Å apart. There, at one mean-value k-point, away from Γ, VASP relaxed 20 defect structures with PBEsol, and then, with r²SCAN, the best at each charge that the defect held. A relaxation stops, often at its first step in the second functional, once it is predicted to gain under 4 meV more in the first or 8 meV in the second, and that gain is counted. One that runs out of steps may have up to 50 meV left. The size correction (after Kumagai and Oba) uses a static permittivity of 16 to 23 by axis. Of two sites it is on the one that is lowest at a charge of +1, by 0.12 eV in PBEsol. Its other charges were started only there, and on another site its levels may differ.", "Aligned by the mean electrostatic potential, HSE06's valence-band top lies 0.49 eV below r²SCAN's, and its conduction-band bottom 0.14 eV above r²SCAN's, whose gap is 2.55 eV with the supercell's settings. Unless it is said below, a deep level stays put while those edges move, so its depth changes by that edge's shift.", "At a charge of +1, it has 2 Ga at 2.02 Å and 4 Ca at 2.47 to 2.60 Å, where N had 2 Ga at 1.96 Å and 4 Ca at 2.40 to 2.53 Å. At a charge of −1, it has 2 Ga at 2.02 to 2.23 Å and 4 Ca at 2.38 to 2.60 Å, where N had 2 Ga at 1.96 Å and 4 Ca at 2.40 to 2.53 Å, and 2 N atoms have moved 0.8 to 1.0 Å off their sites.", "The following capture's numbers are only for information, and aren't settled, since the energy of one of its two charges isn't. At a charge of 0 the defect can capture a hole from the valence-band top, which frees 3.01 eV. The atoms then move, by 3.4 amu^½ Å in mass-weighted distance, and give 1.29 eV to phonons, so the emission peaks at 1.73 eV. Of that relaxation, 0.24 eV is the correction for the cell's size, mostly for the ions' polarisation beyond it. The motion and its forces are only those within the cell. By the forces that set off that motion, the phonons' mean energy is 48 meV, and so the Huang–Rhys factor is 27. That makes the band 0.59 eV wide at half its height in the cold, and 0.69 eV at 300 K. The two states' parabolas cross 0.58 eV up, which is the classical barrier to capture without light. Any error in HSE06's gap passes into these energies. This capture is at the level (+1/0), 3.01 eV above the valence-band top and 0.16 eV below the conduction-band bottom. That isn't among the levels above, since the state at a charge of 0 misses being stable by 0.16 eV where it comes nearest. In that state the electron traps itself. 30% of its orbital is on one Ga, with 22% in all on two N and 13% on one O nearby. The Ga's 3 bonds to N, of 1.93 to 1.99 Å, lengthen by 0.07 Å, and its bond to O, of 2.01 Å, lengthens by 0.37 Å.", "The charge 0 misses being stable by 0.16 eV. But its electron is taken to move with the conduction-band bottom from r²SCAN to HSE06, which adds 0.14 eV, while those at −1 aren't, in much the same structure. So it may be stable, and its energy and levels aren't settled. Whether a charge more negative than 0 is stable isn't known, since that turns on an energy that this method can't give.", "These numbers aren't settled, and are only for information. The charges that came out stable are +1 and −1. With the Fermi level at the valence-band top, the formation energy came out at 2.69 eV at a charge of 0, 5.39 eV at −1, 8.69 eV at −2 and 12.95 eV at −3. A localised carrier's energy is from an orbital of the distorted cell without it, and moves with its band edge from r²SCAN to HSE06. Counted from the valence-band top, the runs put the level (+1/−1) at 2.86 eV.", "N₂ and O₂ are taken as no richer than at 1000 K and 1 bar, and all else is at 0 K. With the Fermi level less than 0.32 eV above the valence-band top its energy is below zero, so it would form until it had pushed the Fermi level back.", "Only the nearest neighbours are listed, so longer bonds may be left out. HSE06 often makes so wide a gap too narrow, by a few tenths of an eV or, in the widest, by over 2 eV, so levels may lie further from one edge or both than is given, and one just inside the true gap may be missed. The edges' error also passes into the formation energies of charged states, and of those with a shallow or localised carrier."]}, "run_times": {"this_property": ["Our DFT code, r²SCAN single point (18 atoms, 36 k-points): 9 s on 4 vCPUs (AMD EPYC).", "Our DFT code, HSE06 single point (18 atoms, 36 k-points): 60 s on 16 vCPUs (AMD EPYC).", "Our DFT code, r²SCAN single point with band energies (18 atoms, 90 k-points, bands at 4 k-points): 18 s on 4 vCPUs (AMD EPYC).", "Our DFT code, r²SCAN DFPT Γ-point phonons, permittivity and Born charges with their ground state (18 atoms, 72 k-points, further k-points of its own for the field's response): 47 s on 16 vCPUs (AMD EPYC).", "pydefect, finite-size charge corrections, 26 runs: 2 to 5 s each on 4 vCPUs, summing to 76 s.", "Its runs, timed or not, include those on the perfect crystal, and any on an element, but not those behind its hull of competing phases."]}}